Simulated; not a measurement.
{"formula": "InGa3N4", "space_group": "Cm", "property": "thermal expansion", "method": {"name": "the quasi-harmonic approximation to first order (Grüneisen's relation), by finite displacements in r²SCAN", "program": "The DFT code for the forces and stresses, with our own scripts for the phonons and their sums", "known_error": "In our test of r²SCAN on 31 insulators without moments, mostly simple and all bonded in three dimensions, the mean coefficient near 300 K was typically 9% from the measured one, and nine in ten were within 20%, while the seven whose axes were compared, all uniaxial, were typically 1 × 10⁻⁶/K off along an axis and 4 at worst, which a crystal that expands more may exceed."}, "notes": ["The phonons are frozen waves at 3 special wavevectors, in supercells of up to 32 atoms, with the crystal pulled and pushed by up to 0.8%.", "The modes and the stiffness are kept as at 0 K, so above 300 K a real crystal's coefficient usually rises further than these do.", "The full quasi-harmonic approximation, which lets the crystal soften as it swells and here, as a simplification, takes each frequency as a straight line in the strain, tends to overshoot in insulators.", "The listed modes are at the volume of 0 K, and their Grüneisen parameters are for pressure from all sides. A single mode's is less sure than a group's, above all at a low frequency.", "Left out are defects, melting and other changes of phase, and any anharmonicity beyond the modes' shift with strain.", "A mean coefficient is over the directions, and at one temperature unless a range is named. The bulk moduli are Reuss's bound. Those at 0 and 300 K are the static lattice's at those temperatures' volumes, so they have only the softening that comes from swelling. The modes are grouped by frequency, and their Grüneisen parameters are weighted by heat capacity. Those, the thermal pressures and any compliances are at the volume of 0 K with zero-point motion, and the mean coefficient is the thermal pressure over three times the modulus there.", "Wavevectors q are in the reciprocal axes of the conventional cell.", "The remaining notes are on the crystal's structure and ground state.", "The gap in r²SCAN is typically 20 to 30% too narrow, by our tests."], "caution": "Some of these results are doubtful; see the notes after them.", "values": {"mean_linear_expansion_at_300_K_1e-6_per_K": 4.0, "expansion_by_axis_at_300_K_1e-6_per_K": {"a": 3.7, "b": 3.5, "c": 4.9}, "principal_expansions_at_300_K_1e-6_per_K": [3.5, 3.6, 5.0], "mean_linear_expansion_by_temperature_1e-6_per_K": {"100 K": null, "200 K": 2.6, "300 K": 4.0, "400 K": 4.8, "500 K": 5.3, "700 K": 5.7, "1000 K": 6.0, "1300 K": 6.1}, "mean_linear_expansion_from_300_to_1000_K_1e-6_per_K": 5.5, "fully_quasi_harmonic_expansion_at_300_K_1e-6_per_K": 4.1, "mean_gruneisen_parameter_at_300_K": 0.85, "mean_frequency_by_half_of_the_modes_cm-1": {"lower": 188, "upper": 591}, "gruneisen_parameter_by_half_of_the_modes": {"lower": 0.5, "upper": 1.5}, "part_of_mean_expansion_by_half_of_the_modes_1e-6_per_K": {"lower": 1.5, "upper": 2.5}, "thermal_pressure_at_300_K_MPa_per_K": 2.1, "zero_point_swelling_percent_of_volume": 0.67, "volume_at_300_K_Å3_per_atom": 12.48, "density_at_300_K_g_per_cm3": 6.32, "static_bulk_modulus_GPa": 177, "bulk_modulus_at_0_K_GPa": 173, "bulk_modulus_at_300_K_GPa": 172, "heat_capacity_at_constant_pressure_at_300_K_J_per_K_mol_atoms": 18.3, "specific_heat_at_300_K_J_per_g_K": 0.385, "calculated_wavevectors": [{"at": "q = (0, 0, 1/4)", "percent_of_zone": 25.0, "modes_as_cm-1_and_gruneisen_parameter": [[57, -0.5], [62, -0.1], [109, 1.2], [115, -0.5], [132, 0.1], [152, 0.5], [152, 0.1], [167, 0.3], [180, 0.41], [279, 1.21], [286, 1.1], [299, 1.12], [493, 1.68], [508, 1.61], [532, 1.65], [542, 1.58], [546, 1.59], [559, 1.44], [576, 1.3], [582, 1.43], [643, 1.29], [667, 1.32], [674, 1.24], [697, 1.16]]}, {"at": "q = (1, 0, −1/4)", "percent_of_zone": 25.0, "modes_as_cm-1_and_gruneisen_parameter": [[83, -0.5], [105, 0.4], [112, -0.3], [133, 0.0], [134, 0.4], [139, 0.5], [174, 0.29], [176, 1.07], [213, 0.87], [250, 1.17], [264, 1.02], [283, 1.21], [494, 1.69], [503, 1.73], [529, 1.7], [538, 1.55], [545, 1.52], [571, 1.33], [578, 1.34], [613, 1.41], [622, 1.38], [658, 1.19], [683, 1.17], [703, 1.26]]}, {"at": "q = (1/2, 1/2, −1/4)", "percent_of_zone": 50.0, "modes_as_cm-1_and_gruneisen_parameter": [[120, -0.1], [127, 0.0], [153, 0.2], [163, 0.4], [172, 0.39], [185, 0.6], [196, 0.48], [211, 0.73], [269, 0.99], [282, 1.19], [298, 1.15], [301, 1.14], [510, 1.81], [528, 1.63], [542, 1.58], [565, 1.43], [579, 1.42], [592, 1.37], [604, 1.42], [614, 1.37], [631, 1.35], [648, 1.41], [665, 1.22], [668, 1.19]]}]}, "structure": {"cell": {"a": 12.063, "b": 3.266, "c": 5.681, "beta": 117.8}, "sites": [["In", "2a", 0, 0, 0], ["Ga", "2a", 0.2459, 0, 0.5812], ["Ga", "2a", 0.4981, 0, 0.5038], ["Ga", "2a", 0.7542, 0, 0.0913], ["N", "2a", 0.1994, 0, 0.1997], ["N", "2a", 0.4265, 0, 0.7427], ["N", "2a", 0.6864, 0, 0.6925], ["N", "2a", 0.9374, 0, 0.2919]], "relaxed_in": "r²SCAN", "starting_structure": "an ordered model of a disordered alloy, made by putting other elements into a structure from the Materials Project or the Crystallography Open Database and relaxing it with the learned potential PET-OMat"}, "ground_state": {"method": "r²SCAN", "program": "dft", "energy_above_hull_meV_per_atom": 55, "magnetic_order": "none"}, "notes_on_the_results": {"notes": ["As a check, a set that samples the zone more coarsely (one special wavevector, in a supercell of 32 atoms) gives a mean coefficient of 4.1 × 10⁻⁶/K and a mean Grüneisen parameter of 0.88. In one direction the two sets' coefficients differ by up to 1.0 × 10⁻⁶/K. Both sets were chosen by the learned potentials PET-OMAD and PET-MAD, which give 4.9 and 4.3 × 10⁻⁶/K for the mean coefficient, on structures that the potentials relaxed and DFT didn't.", "At 100 K these wavevectors give a mean coefficient of 0.8 × 10⁻⁶/K, which may be far off and isn't counted as a result, since they stand poorly for the lowest modes.", "In the coarser set of wavevectors, the Grüneisen parameters of the groups of modes differ by up to 0.05, and their mean frequencies by up to 1%.", "Modes with a negative Grüneisen parameter cancel 3% of what the rest adds to the mean coefficient. In the coarser set that share is 0%.", "In so low a symmetry the expansion's principal directions needn't be the cell's axes. That of the lowest coefficient lies at 90° to a, 0° to b and 90° to c, and that of the highest at 74° to a, 90° to b and 11° to c. At the rate that holds at 300 K, β changes by +0.01° for each 1000 K.", "In DFT the crystal has no imaginary mode at the wavevectors that were calculated for these numbers, near the volume that zero-point motion gives it. It is stable throughout the zone in the learned potentials PET-OMAD, PET-MAD and PET-OMat, on structures that the potentials relaxed and DFT didn't.", "A separate calculation of its harmonic spectrum, by frozen waves, found no imaginary mode at its own wavevectors."]}, "run_times": {"this_property": ["The learned potential PET-OMAD, relaxation, and quasi-harmonic phonons in supercells (8-atom unit cell): 2.1 min on 4 vCPUs (AMD EPYC).", "The learned potential PET-MAD, relaxation, and quasi-harmonic phonons in supercells (8-atom unit cell): 2.3 min on 4 vCPUs (AMD EPYC).", "The learned potential PET-OMat, relaxation, and quasi-harmonic phonons in supercells (8-atom unit cell): 1.8 min on 4 vCPUs (AMD EPYC).", "r²SCAN single point, 60 runs (8 atoms, 240 k-points): 10 to 18 s each on 4 vCPUs (AMD EPYC), summing to 15 min.", "r²SCAN single point, 640 runs (32 atoms): from 16 s (60 k-points) to 50 s (64 k-points) on 16 vCPUs (AMD EPYC), summing to 4.8 h.", "Together these used 78 vCPU-hours."]}}